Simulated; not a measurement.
{"property": "core-level binding energies and their shifts (XPS)", "surface": "bare Si(100), with buckled dimers (p(2×2))", "species": "What this step leaves on the surface.", "step": "Dissociative adsorption, on bare Si(100), with buckled dimers (p(2×2)): MgCp₂ dissociates at its bond to Cp", "equation": "MgCp₂ → Mg(C₅H₅)* + C₅H₅*", "notation": "A star marks what is bound to the surface. Cp is cyclopentadienyl.", "molecules": ["MgCp₂, bis(cyclopentadienyl)magnesium"], "structure_from": "r²SCAN+rVV10 in our DFT code relaxed it, after a search with a learned potential. In that functional the step's energy is -2.14 eV, where a negative one is downhill. That doesn't show that the step occurs, and the product may have lower forms.", "series": ["Core levels after a step on several surfaces: MgCp₂ dissociates at its bond to Cp, changing the surface", "Core levels after a step on bare Si(100), with buckled dimers (p(2×2)): M(C₅H₅)₂ dissociates at its bond to Cp, changing the central atom M"], "slab": "The slab was cut from the bulk crystal, with 7 atomic layers and an H-capped back. The lowest 2 layers and their H are held. Here its cell has 56 Si, 26 H, Mg and 10 C in all, on 1.18 nm², which makes 0.85 of the added species per nm². The p(2×2) buckling stands in for the real face's closely related c(4×2).", "definition": "A binding energy is the energy that takes one electron out of that atom's core shell, with the other electrons relaxed and the nuclei held, as in the main line of an X-ray photoelectron spectrum (XPS). It counts from the clean face's vacuum level, with the substrate's own lines held where they are on the clean face, as spectra are aligned in practice. A measured spectrum counts from the sample's Fermi level, and so lies several eV lower, so it's the distances between the lines here, the substrate's included, that compare with one. A shift is this line less the other, so that a positive one is a higher binding energy. Its initial-state part is the change in the depth of the shell's Kohn–Sham level without a hole, and its final-state part is the rest, which is negative where the hole is better screened. Satellites, multiplets and vibrations are left out.", "method": "Plane-wave PAW DFT in VASP 6.6.1, in r²SCAN, HSE06 and PBEsol, all on that one structure, with a cutoff of 450 eV, real-space projectors, Gaussian smearing of 0.05 eV, a shifted 2×2 mesh, and the Coulomb kernel cut off across the vacuum. The PAW files are Si_GW, H, Mg_GW and C. Each energy is the difference of two self-consistent total energies, with and without the hole (ΔSCF). The hole is spherical and has no spin, and the rest of the core is frozen. The runs have no spin. The electron leaves the slab. Our own classical correction turns the thin slab, with a hole in every cell, into a thick solid with one hole. It treats the hole as a charge in a layered dielectric (after Komsa and Pasquarello, Phys. Rev. Lett. 110, 095505, 2013), whose permittivity is the slab's own answer to a field in r²SCAN. With a hole the bands' fillings are held, with few or no empty bands, so VASP's warnings of too few bands and of their order are expected. The energy is minimised until a step gains under 3 meV, or for at most 16 steps (twice, if those still gain over 30), in PBEsol from the ground state's orbitals, and then in each other functional from the last one's. That aims at the state which grows out of the ground state, though where the hole pulls an empty level down, electrons can drift into it. HSE06 took one point of that mesh, plus r²SCAN's change from there to the whole mesh. Charges are Bader's, from critic2, and count the hole's own. They're only a rough guide to a shift, since a hole makes its atom's basin swell, and the border between two atoms of one element moves easily. So a species' gain of Bader electrons overstates what the hole draws from the slab, most of all where its atom is bonded to the surface. A bond here is a distance within about 0.4 Å of the sum of two covalent radii.", "scale": "The calculation gives only differences, so each functional is made to match one measured line of each element, which no shift depends on: Mg 2p3/2 at 49.5 eV from the Fermi level in magnesium (as given by the X-Ray Data Booklet), with HSE06 made to match r²SCAN on MgCp2 gas instead; C 1s at 290.84 eV in CH4 gas (as given by Wang and Chong, 2025); Si 2p3/2 at 107.1 eV in SiH4 gas (our estimate from the 107.3 eV that Ozaki et al., 2016 give for Si 2p, which we take for the doublet's centre). ", "known_errors": "Our lab check was on bare and ended faces of Si, Ge, diamond and SiC, small organic molecules on Si and Ge, and bare III–V faces. r²SCAN missed 31 measured shifts between two lines of one element in one sample by 0.12 eV on average, or 25% of their mean size (HSE06 by 0.12 eV and PBEsol by 0.14 eV), and by 0.6 at most, and had the right sign in 24 of the 25 of 0.2 eV or more. It missed 6 distances between lines of unlike elements by 0.17 eV on average, or 0.06% (HSE06 by 0.16 eV and PBEsol by 0.24 eV), and by 0.3 at most. In a change of those from one species or surface to another it missed by 0.23 eV, or 25% of the changes' mean size. That met our own marks. It had no case like this one, with such a species on this sort of substrate, so these values' errors may be larger. The scale of Mg is set in a metallic crystal, and carries over to other materials less well. On such scales r²SCAN's binding energies of gases were off from measurements by -0.1 to +0.1 eV for Sn, -1.2 to -0.3 eV for Ti, -1.1 to -0.3 eV for Cr, +0.3 to +0.4 eV for Fe and +0.2 to +0.9 eV for Co (at most 0.3%), and no other element was tested. A distance between such a line and another element's has that error too, and shifts between like compounds should be surer. On the molecules by which we chose the PAW files, r²SCAN's shifts differed on average from those of all-electron PySCF, whose whole core relaxes, by 0.29 eV for Mg (12%; 4 molecules; 0.07 eV in the final-state part alone), 0.05 eV for C (1%; 10 molecules; 0.03 eV in the final-state part alone) and 0.18 eV for Si (7%; 6 molecules; 0.11 eV in the final-state part alone). In tests on a few insulators and semiconductors, a line moved by 0.03 eV on average and 0.16 at most with the holes twice as far apart, at the same coverage (21 holes, in PBEsol); by 0.03 eV on average and 0.10 at most with a thicker slab (9 holes, in PBEsol); by 0.01 eV on average and 0.08 at most with a finer k-mesh (15 holes, in PBEsol); by 0.03 eV on average and 0.13 at most with a cutoff of 600 eV and exact projectors (9 holes, in r²SCAN). No shift of a surface species from a free molecule was checked against measurements, and such a one also has the error of the face's vacuum level. The lines are for this coverage, and include the field of the species in the other cells. In three PBEsol tests outside metals, a quarter of the coverage moved a line by 0.14 to 0.37 eV, or 14 to 27% of the species' change to the vacuum level. A line also depends on its structure: bonds 0.02 Å shorter moved one molecule's Hf 4f by 0.22 eV.", "substrate": {"about": "Its own lines are of a hole on one atom near the clean slab's middle, which is only 4 Å under its outermost atoms, moved by their initial-state shifts to the mean of that element's atoms there.", "binding_energy_eV": {"Si 2p3/2": {"r²SCAN": 104.24, "HSE06": 104.29, "PBEsol": 104.34}}, "standard_deviation_of_those_atoms'_levels_in_r²SCAN_eV": {"Si": 0.17}, "electronic_permittivity_in_the_slab's_middle_in_r²SCAN": 12.6, "change_of_the_vacuum_level_from_the_clean_face's_in_r²SCAN_eV": -0.51}, "lines": [{"line": "Mg 2p3/2", "atom": "Mg1", "which_is": "Mg in C5H5Mg, bonded to 5 C, and to 2 Si of the surface", "atoms_like_it_with_itself": 1, "bond_lengths_ang": {"C": [2.32, 2.33, 2.33, 2.35, 2.35], "surface Si": [2.73, 2.75]}, "height_over_the_clean_face's_outermost_heavy_atom_ang": 1.6, "binding_energy_eV": {"r²SCAN": 55.18, "HSE06": 55.21, "PBEsol": 54.97}, "shifts": [{"from": "free MgCp2's Mg bonded to 10 C", "eV": {"r²SCAN": -1.48, "HSE06": -1.45, "PBEsol": -1.53}, "initial-state_part_in_r²SCAN_eV": 0.78, "final-state_part_in_r²SCAN_eV": -2.26}], "in_r²SCAN": {"bader_charge_without_and_with_the_hole_e": [1.56, 1.5], "species'_gain_of_bader_electrons_with_the_hole": 0.75, "correction_for_the_hole's_images_already_included_eV": 2.79}}, {"line": "C 1s", "atom": "C2", "which_is": "C in C5H5, bonded to H and 2 C, and to Si of the surface", "atoms_like_it_with_itself": 2, "bond_lengths_ang": {"H": [1.09], "C": [1.42, 1.47], "surface Si": [2.15]}, "height_over_the_clean_face's_outermost_heavy_atom_ang": 1.5, "doubt": "Its energy was slow to settle, probably as electrons drifted into a level that the hole pulls down. So every functional's value may include some or all of that transfer, and a measured line may be split, or lie higher. ", "binding_energy_eV": {"r²SCAN": 290.02, "HSE06": 290.11, "PBEsol": 289.95}, "shifts": [{"from": "free MgCp2's C bonded to H, 2 C and Mg", "eV": {"r²SCAN": 0.05, "HSE06": 0.1, "PBEsol": -0.13}, "initial-state_part_in_r²SCAN_eV": 2.13, "final-state_part_in_r²SCAN_eV": -2.08}], "in_r²SCAN": {"bader_charge_without_and_with_the_hole_e": [-0.43, -1.36], "species'_gain_of_bader_electrons_with_the_hole": 0.43, "correction_for_the_hole's_images_already_included_eV": 2.61}}, {"line": "C 1s", "atom": "C3", "which_is": "C in C5H5Mg, bonded to H, 2 C and Mg", "atoms_like_it_with_itself": 5, "bond_lengths_ang": {"H": [1.08], "C": [1.42, 1.42], "Mg": [2.33]}, "height_over_the_clean_face's_outermost_heavy_atom_ang": 3.3, "binding_energy_eV": {"r²SCAN": 289.12, "HSE06": 289.13, "PBEsol": 289.15}, "shifts": [{"from": "free MgCp2's C bonded to H, 2 C and Mg", "eV": {"r²SCAN": -0.85, "HSE06": -0.88, "PBEsol": -0.93}, "initial-state_part_in_r²SCAN_eV": 0.55, "final-state_part_in_r²SCAN_eV": -1.4}], "in_r²SCAN": {"bader_charge_without_and_with_the_hole_e": [-0.13, -1.28], "species'_gain_of_bader_electrons_with_the_hole": 0.18, "range_of_the_like_atoms'_initial-state_shifts_from_this_one_eV": [-0.02, 0.06], "correction_for_the_hole's_images_already_included_eV": 3.13}}, {"line": "C 1s", "atom": "C4", "which_is": "C in C5H5, bonded to H and 2 C", "atoms_like_it_with_itself": 2, "bond_lengths_ang": {"H": [1.08], "C": [1.36, 1.47]}, "height_over_the_clean_face's_outermost_heavy_atom_ang": 1.1, "doubt": "Its energy was slow to settle, probably as electrons drifted into a level that the hole pulls down. So every functional's value may include some or all of that transfer, and a measured line may be split, or lie higher. ", "binding_energy_eV": {"r²SCAN": 289.62, "HSE06": 289.72, "PBEsol": 289.55}, "shifts": [{"from": "free MgCp2's C bonded to H, 2 C and Mg", "eV": {"r²SCAN": -0.35, "HSE06": -0.29, "PBEsol": -0.53}, "initial-state_part_in_r²SCAN_eV": 1.7, "final-state_part_in_r²SCAN_eV": -2.05}], "in_r²SCAN": {"bader_charge_without_and_with_the_hole_e": [-0.02, -1.22], "species'_gain_of_bader_electrons_with_the_hole": 0.33, "correction_for_the_hole's_images_already_included_eV": 2.61}}, {"line": "C 1s", "atom": "C5", "which_is": "C in C5H5, bonded to H and 2 C", "atoms_like_it_with_itself": 1, "bond_lengths_ang": {"H": [1.08], "C": [1.42, 1.42]}, "height_over_the_clean_face's_outermost_heavy_atom_ang": 1.8, "doubt": "Its energy was slow to settle, probably as electrons drifted into a level that the hole pulls down. So every functional's value may include some or all of that transfer, and a measured line may be split, or lie higher. ", "binding_energy_eV": {"r²SCAN": 289.37, "HSE06": 289.59, "PBEsol": 289.32}, "shifts": [{"from": "free MgCp2's C bonded to H, 2 C and Mg", "eV": {"r²SCAN": -0.61, "HSE06": -0.42, "PBEsol": -0.76}, "initial-state_part_in_r²SCAN_eV": 2.52, "final-state_part_in_r²SCAN_eV": -3.13}], "in_r²SCAN": {"bader_charge_without_and_with_the_hole_e": [-0.04, -1.18], "species'_gain_of_bader_electrons_with_the_hole": 0.57, "correction_for_the_hole's_images_already_included_eV": 2.5}}, {"line": "Si 2p3/2", "atom": "Si6", "which_is": "surface Si bonded to 3 Si, and to Mg of the species", "atoms_like_it_with_itself": 2, "bond_lengths_ang": {"Si": [2.37, 2.38, 2.41], "species Mg": [2.73]}, "height_over_the_clean_face's_outermost_heavy_atom_ang": -0.1, "binding_energy_eV": {"r²SCAN": 103.74, "HSE06": 103.82, "PBEsol": 103.91}, "shifts": [{"from": "the substrate's own line", "eV": {"r²SCAN": -0.5, "HSE06": -0.47, "PBEsol": -0.43}, "initial-state_part_in_r²SCAN_eV": -0.49, "final-state_part_in_r²SCAN_eV": -0.01}], "in_r²SCAN": {"bader_charge_without_and_with_the_hole_e": [-0.14, -1.31], "correction_for_the_hole's_images_already_included_eV": 2.47}}, {"line": "Si 2p3/2", "atom": "Si7", "which_is": "surface Si bonded to 3 Si, and to C of the species", "atoms_like_it_with_itself": 2, "bond_lengths_ang": {"Si": [2.33, 2.4, 2.41], "species C": [2.14]}, "height_over_the_clean_face's_outermost_heavy_atom_ang": -0.4, "binding_energy_eV": {"r²SCAN": 104.86, "HSE06": 104.98, "PBEsol": 104.91}, "shifts": [{"from": "the substrate's own line", "eV": {"r²SCAN": 0.61, "HSE06": 0.69, "PBEsol": 0.57}, "initial-state_part_in_r²SCAN_eV": 0.65, "final-state_part_in_r²SCAN_eV": -0.04}], "in_r²SCAN": {"bader_charge_without_and_with_the_hole_e": [0.23, -0.81], "correction_for_the_hole's_images_already_included_eV": 2.46}}], "agreement_of_the_functionals": {"shifts_whose_sign_they_agree_on": 6, "shifts_whose_sign_they_disagree_on": 0, "other_shifts_within_0.1_eV_of_zero_in_one_or_more": 1, "their_mean_span": "0.17 eV, or 26% of the shifts' mean size"}, "clean_face's_top_atoms'_binding_energies_in_r²SCAN_eV": ["Si bonded to 3 Si, 0.0 Å deep: 103.74", "Si bonded to 4 Si, 1.5 Å deep: 104.27", "Si bonded to 3 Si, 0.7 Å deep: 104.46"], "structure": {"about": "In Å, with z along the outward normal. The atoms with lines are numbered, and the rest of the species and the slab's nearest atoms follow.", "cell_ang": [[10.872, 0.0, 0.0], [0.0, 10.872, 0.0], [0.0, 0.0, 24.0]], "atoms": ["Mg1 0.00 0.00 0.00", "C2 3.96 -2.29 -0.17", "C3 0.04 1.59 1.71", "C4 4.56 -3.58 -0.52", "C5 2.60 -2.57 0.15", "Si6 -0.46 -2.04 -1.75", "Si7 1.24 -3.73 -2.02", "C 2.31 -3.93 -0.18", "C 3.60 -4.54 -0.52", "H 1.52 -4.47 0.34", "H 1.90 -1.87 0.57", "H 4.50 -1.50 0.35", "H 5.60 -3.70 -0.80", "H 3.73 -5.57 -0.81", "C 0.43 0.35 2.28", "C -1.29 1.46 1.25", "C -1.73 0.15 1.55", "C -0.67 -0.54 2.19", "H 1.39 0.14 2.74", "H 0.66 2.47 1.62", "H -1.88 2.24 0.78", "H -2.71 -0.26 1.34", "H -0.70 -1.56 2.55", "Si 3.76 -1.21 -2.02", "Si 2.99 -2.96 -3.34", "Si -2.19 -3.02 -3.04", "Si 0.48 -0.45 -3.24", "Si 0.30 -5.70 -3.01", "Si 2.07 0.49 -1.74", "Si -5.71 -7.93 -2.35", "Si -2.91 -5.13 -2.35", "Si -1.40 -6.73 -1.71", "Si -4.99 -5.85 -3.15", "Si -0.94 -4.39 -4.55", "Si -4.11 -9.44 -1.70", "Si 1.70 -1.66 -4.77"]}, "run_times": ["the ground state of a slab in VASP, in PBEsol and then r²SCAN, with its answer to a field (93 atoms): 702 s on 16 vCPUs (AMD EPYC).", "the ground state of a slab in VASP, in PBEsol and then r²SCAN and then HSE06 (93 atoms): 644 s on 16 vCPUs (AMD EPYC).", "a core hole of a slab in VASP, in PBEsol and then r²SCAN, 7 runs (93 atoms): 199 to 510 s each on 16 vCPUs (AMD EPYC).", "a core hole of a slab in VASP, in PBEsol and then r²SCAN and then HSE06, 7 runs (93 atoms): 312 to 594 s each on 16 vCPUs (AMD EPYC, Intel Xeon)."]}